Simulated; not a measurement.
{"formula": "SmRh2", "space_group": "Fd-3m", "property": "relaxed structure and ground state", "method": {"name": "rVV10", "program": "VASP 6.6.1", "in_general": "The crystal is relaxed with density functional theory in VASP, a plane-wave PAW code, using rVV10, a nonlocal van der Waals functional, with spin. DFT starts from a learned potential's guess (PET-MAD or PET-OMat) where that lies near the starting structure, and from the starting structure too where the guess goes far. A few collinear magnetic orders are tried wherever a moment survives, and the relaxation keeps the starting symmetry unless such an order lowers it. All this is at 0 K, for perfectly ordered crystals, without zero-point energy, spin–orbit coupling or a Hubbard U. VASP gives the energies, forces and stresses, and our own optimiser moves the atoms and the cell, with the stress corrected for the finite cutoff.", "caveats": ["Holding 4f in the core can leave false steps in formation energy against La and Lu, which keep it in the valence. We haven't measured them in rVV10. A frozen 4f shell overstates the lanthanides' contraction. In our r²SCAN tests against measured cells, insulators' volumes were typically 2% too large with Pr or Nd and 1 to 2% too small with Dy to Tm, against 0.5% too large with Y, La or Lu.", "Our PAW files hold the 4f electrons of Sm in the core, as those of a trivalent ion, so its 4f moments and levels are left out unless a method treats that shell by name."]}, "notes": ["Sm is calculated as trivalent, with its 4f electrons held in the core, so their moment and levels are left out.", "Holding 4f in the core can leave false steps in formation energy against La and Lu, which keep it in the valence. We haven't measured them in rVV10. A frozen 4f shell overstates the lanthanides' contraction. In our r²SCAN tests against measured cells, insulators' volumes were typically 2% too large with Pr or Nd and 1 to 2% too small with Dy to Tm, against 0.5% too large with Y, La or Lu."], "structure": {"origin_choice": 2, "cell": {"a": 7.675}, "sites": [["Sm", "8a", 0.125, 0.125, 0.125], ["Rh", "16d", 0.5, 0.5, 0.5]], "relaxed_in": "rVV10", "starting_structure": "a measured one from the Crystallography Open Database", "before_relaxation": {"space_group": "Fd-3m", "origin_choice": 2, "cell": {"a": 7.54}, "sites": [["Sm", "8a", 0.125, 0.125, 0.125], ["Rh", "16d", 0.5, 0.5, 0.5]]}}, "values": {"volume_Å3_per_atom": 18.84, "density_g_per_cm3": 10.46, "formation_energy_eV_per_atom": -0.684, "band_gap_eV": 0.0, "magnetic_order_without_4f_moments": "none"}, "measured": ["Measured at an unlisted temperature: a = 7.540 Å (Zeitschrift für Metallkunde 64, 197, 1973; COD 1538084). The relaxed volume is 5.5% larger."], "notes_on_the_results": {"notes": ["Relaxed SmRh₂: space group Fd-3m, 6 atoms in the primitive cell, 18.84 Å³ per atom, 10.46 g/cm³", "Neighbours: Sm has 12 Rh at 3.18 Å and 4 Sm at 3.32 Å. Rh has 6 Rh at 2.71 Å and 6 Sm at 3.18 Å [icosahedron].", "Formation energy: −0.684 eV per atom, from rhombohedral Sm (space group R-3m) and fcc Rh (space group Fm-3m).", "Magnetism: no moments. No lower state came from starting with parallel spins. Sm's 4f moment is left out, since its 4f electrons are held in the core.", "Band gap (rVV10): none, so it is a metal. The density of states at the Fermi level, averaged over about 0.1 eV, is 0.51 per eV per atom."]}, "run_times": {"this_calculation": ["The learned potential PET-OMat, first guess at the structure, which DFT may not use (6 atoms): 7 s on 4 vCPUs (AMD EPYC).", "VASP, rVV10 single point, 4 runs (6 atoms): from 19 s (6×6×6 k-mesh, light settings) to 51 s (6×6×6 k-mesh, spin-polarised, light settings) on 16 vCPUs, summing to 2.4 min.", "The learned potential PET-OMat, finite-difference Hessian to precondition DFT's relaxation (6 atoms): 11 s on 4 vCPUs (AMD EPYC).", "VASP, rVV10 relaxation (6 atoms, 6×6×6 k-mesh, 3 steps): 1.9 min on 16 vCPUs (Intel Xeon).", "VASP, rVV10 single point with band energies (6 atoms, 432 k-points, bands at 45 k-points): 77 s on 16 vCPUs (AMD EPYC).", "Together these used 90 vCPU-minutes."]}}